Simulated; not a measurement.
{"film": "amorphous Ga–Zn oxide (Ga:Zn = 5:1)", "defect": "one added H", "method": "Plane-wave PAW DFT in VASP 6.6.1, with the potentials In_d, Ga_d_GW, Zn, O and H, at 450 eV, in a periodic amorphous cell of about 72 metal atoms, made self-consistent at the one k-point (¼, ¼, ¼). Each run begins with a rough one in PBEsol, which in a charged cell gives a BRMIX warning, as it starts from neutral atoms. Every run is a single point at a structure that r²SCAN relaxed in our DFT code, in a cell that a learned potential had quenched. A defect's structure is a minimum from a search about one site. It needn't be the lowest there, nor its charge the stable one. The cell has one defect for about 100 O, and a uniform background cancels any charge. Its O are matched to the perfect film's by the least movement, which also names any vacant site, and a distance from the defect is from the nearest of that site and its H. r²SCAN and LAK are meta-GGAs, and HSE06 is a screened hybrid. A quadrupole coupling, as NMR sees it, is C_Q = eQV_zz/h, where V_zz is the largest principal value in size of the electric field gradient at the nucleus, with the atoms at rest and no spin. η is that tensor's asymmetry, from 0 to 1, and near 1 the sign of C_Q means little. Q is 2.85783 for ²H, −25.58 for ¹⁷O, 772 for ¹¹⁵In, 107 for ⁷¹Ga and 122 for ⁶⁷Zn, in mb (Pyykkö, Mol. Phys. 116, 1328, 2018), the last good to 8%. The cores are frozen, so their polarisation is left out. The atoms described are any H, any hydroxyl's O, the nearest metal to any H on metal and, where electrons are trapped, the nearby metal or pair of metals whose spheres gain most s electrons in r²SCAN. Beside an H, those must also match the metals that hold the electrons in our DFT code. If that leaves no O or no metal, the most changed one is added, which is that within 4 Å whose 1s level the defect moves most, up or down. In, Ga and Zn count as bonded to O within 2.65, 2.35 and 2.5 Å, and to H within 2.45, 2.2 and 2.25, and H to O within 1.3.", "film's_making": "The film is modelled by 8 cubic, periodic and stoichiometric cells of 174 atoms, with no surface and no hydrogen of their own. A learned potential cooled each from a melt, at 10 K/ps from 1,900 to 700 K, at no pressure. r²SCAN relaxed the cells to zero pressure, though a cube keeps a shear stress of about 1 GPa, and aged them: it put a vacancy (neutral, and +2) or a proton at each O, or a hydride beside each metal atom, relaxed, undid that and relaxed again, and kept any form that was over 0.04 eV lower with no O–O or metal–metal bond. A wider search can still find lower ones. A sputtered or ALD film isn't made so, and its structure may differ.", "known_errors": "Against PySCF's r²SCAN with all electrons in 11 small molecules, the gradients at In, Ga and Zn were on average 10 to 12% too small with the usual potentials, and 2 to 4% with semicore ones, which free the next s and p shells. With either they were about 4% too small at O, and 3% too large at H. In four cells of amorphous InGaZnO₄, semicore potentials raised In's by 10%, Ga's by 9% and Zn's by 4%. No value here is corrected for that. In five defects' cells with the usual potentials, a cutoff of 600 eV or four k-points moved an element's in r²SCAN by under 1% on average. No larger cell was tried, and no second code has repeated a film.", "lab_check": "Against seven measured couplings of Zn, Ga and O in crystalline oxides and hydroxides, r²SCAN's median miss was 20%, which misses our bar of 15%, LAK's 20% and HSE06's 18%. r²SCAN's were 20 to 26% too small at three Ga, 43% at the one Zn, and up to 17% too large at three O. With semicore potentials, which we tried afterwards, its median miss was 18%. We found none at In or H, or in a film.", "series": "Quadrupole couplings: added H atoms in amorphous Ga–Zn oxide (Ga:Zn = 5:1)", "cell": {"name": "cell 7, site 171", "atoms_with_no_defect": "Ga60 Zn12 O102", "side_Å": 12.86, "film's_density_g/cm³": 5.2}, "charge": "+1", "hydrogen_is": "a hydroxyl", "atoms_within_4_Å_of_the_defect_or_described_below,_by_their_numbers_in_this_cell,_xyz_in_Å": "H 174: 0.00 0.00 0.00; O 148: 0.70 -0.68 0.17; O 158: -1.49 0.90 0.56; Ga 52: 0.79 -0.84 2.05; Ga 7: 0.63 -2.18 -1.00; Ga 34: -2.33 -0.48 1.37; O 145: -1.00 -1.43 2.31; O 109: 0.77 2.31 -1.75; O 97: 2.15 1.90 0.93; O 123: -1.10 -2.39 -1.56; O 92: -0.53 0.06 -3.07; Ga 5: 1.00 2.98 -0.06; O 171: 0.74 0.73 3.01; Ga 4: -2.25 2.56 0.40; O 102: 1.65 -1.90 -2.48; O 165: -3.10 -0.34 -1.81; Zn 64: -0.77 2.04 -2.95; Ga 1: -1.80 -1.35 -2.94; O 115: -0.77 3.65 0.01; O 169: 1.10 -3.60 0.03; Ga 54: 1.16 -0.49 -3.55; O 95: 1.72 -2.30 2.61; O 86: -3.39 -1.84 0.57; Ga 26: 3.69 1.45 -0.13; O 156: 3.91 -0.32 0.60", "about_this_form": ["The film doesn't go back once this defect is undone, so its changes include a lasting rearrangement."], "nuclei": [{"nucleus": "²H of atom 174", "is": "a hydroxyl's H", "neighbours_(and_how_many_O_each_metal_has)": "nearest O at 0.991 and 1.83 Å; its O has Ga at 1.89 Å (4 O), Ga at 1.90 Å (4 O)", "C_Q_MHz": {"r²SCAN": 0.22, "LAK": 0.219, "HSE06": 0.221}, "η": {"r²SCAN": 0.08, "LAK": 0.08, "HSE06": 0.08}}, {"nucleus": "¹⁷O of atom 148", "is": "a hydroxyl's O", "neighbours_(and_how_many_O_each_metal_has)": "Ga at 1.89 Å (4 O), Ga at 1.90 Å (4 O); H at 0.991 Å", "from_the_defect_Å": 0.99, "in_the_perfect_film": "Ga at 1.85 Å (4 O), Ga at 1.86 Å (4 O), Ga at 2.04 Å (5 O)", "moved_from_there_Å": 0.23, "in_the_perfect_film_in_r²SCAN": {"C_Q_MHz": 6.32, "η": 0.31}, "C_Q_MHz": {"r²SCAN": 7.1, "LAK": 6.91, "HSE06": 7.21}, "η": {"r²SCAN": 0.47, "LAK": 0.56, "HSE06": 0.46}}, {"nucleus": "⁷¹Ga of atom 52", "is": "the most changed metal within 4 Å", "neighbours": "O at 1.82, 1.84, 1.89 and 1.90 Å; nearest metal Ga at 3.06 Å", "from_the_defect_Å": 2.35, "in_the_perfect_film": "O at 1.82, 1.85, 1.86 and 1.92 Å; nearest metal Ga at 3.11 Å", "moved_from_there_Å": 0.05, "in_the_perfect_film_in_r²SCAN": {"C_Q_MHz": 18.1, "η": 0.4}, "C_Q_MHz": {"r²SCAN": 16.4, "LAK": 16.5, "HSE06": 17.1}, "η": {"r²SCAN": 0.77, "LAK": 0.79, "HSE06": 0.81}}], "other_atoms_within_4_Å": {"columns": "the atom (and its neighbours), its distance from the defect in Å, C_Q in MHz in the perfect film in r²SCAN, the same here in r²SCAN, LAK and HSE06, and η here in r²SCAN", "rows": ["O 158 (Ga2, was Ga3) 1.83 4.94 -5.16 -4.82 -5.36 0.91", "Ga 7 (4 O) 2.48 6.6 12.4 12.6 13.0 0.65", "Ga 34 (4 O) 2.74 14.7 -15.7 -15.7 -16.6 0.94", "O 145 (Ga3) 2.90 5.08 5.32 4.98 5.52 0.58", "O 109 (Ga2Zn) 3.00 -3.98 4.59 4.24 4.77 0.70", "O 97 (Ga3) 3.01 6.94 6.36 6.03 6.52 0.16", "O 123 (Ga2Zn) 3.06 6.00 5.46 5.03 5.68 0.24", "O 92 (Ga2Zn, was Ga3Zn) 3.12 -3.63 5.02 4.64 5.21 0.72", "Ga 5 (4 O, was 5 O) 3.14 7.7 33.4 33.4 34.1 0.30", "O 171 (Ga2Zn) 3.18 5.48 5.93 5.49 6.14 0.40", "Ga 4 (4 O) 3.44 -19.5 7.9 7.9 8.5 0.73", "O 102 (Ga3) 3.53 6.86 6.64 6.21 6.81 0.21", "O 165 (Ga3) 3.60 6.26 6.36 5.96 6.52 0.31", "Zn 64 (5 O) 3.67 35.8 34.5 35.1 34.8 0.60", "Ga 1 (5 O) 3.70 9.3 -10.4 -10.6 -10.9 0.70", "O 115 (Ga3) 3.73 5.32 5.97 5.64 6.14 0.27", "O 169 (Ga2Zn) 3.76 5.30 5.39 4.93 5.62 0.53", "Ga 54 (4 O) 3.77 19.9 13.4 13.3 13.7 0.14", "O 95 (Ga2Zn) 3.88 6.02 5.89 5.54 6.04 0.82", "O 86 (Ga3Zn) 3.90 4.23 3.66 3.49 3.78 0.42", "Ga 26 (5 O) 3.96 22.6 18.0 18.0 18.4 0.56", "O 156 (Ga3) 3.97 5.00 4.62 4.33 4.73 0.40"]}, "run_times": ["r²SCAN ground state, with core levels and field gradients, in VASP, 2 runs (174 to 175 atoms): 575 to 826 s each on 16 vCPUs (AMD EPYC).", "LAK ground state, with core levels and field gradients, in VASP (175 atoms): 904 s on 16 vCPUs (AMD EPYC).", "HSE06 ground state, with core levels and field gradients, in VASP (175 atoms): 3,449 s on 16 vCPUs (AMD EPYC)."]}